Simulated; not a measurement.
{"material": "amorphous Si₀.₈Be₀.₂O₁.₈ on Si", "family": "amorphous insulators on silicon, germanium and other cubic channels", "design": {"channel": "Si", "host": "Si", "guest": "Be", "share": 0.2, "nitrogen": 0}, "what": "one cell of amorphous Si₀.₈Be₀.₂O₁.₈", "formula": "Be9O81Si36", "method": "Quenched from the melt with the learned potential PET-MAD, which also gave the vibrations, and relaxed with its cell in r²SCAN (our DFT code). The gap with vibrations is from one snapshot, so its difference from the gap at rest is noisy. A gap is at Γ. It passes over one filled level for every 20 anions, and up to as many empty ones that are spread over fewer than ten atoms. The optical permittivity is from r²SCAN in VASP.", "check_against_measurements": {"summary": "This method failed its check, against internal photoemission from one group on 12 channels and photoemission from seven groups on silicon. Between channels, a change in the insulator's conduction edge over the channel's valence edge was 0.68 eV off (root mean square), where 0.5 was allowed and predicting no change gives 0.70. A change of insulator was 0.69 eV off for electrons, against 0.64, and 0.87 for holes, against 0.92. Without silica, both were about twice as far off as predicting no change. Against internal photoemission, the conduction edges of insulators other than silica lay 0.5 eV too low on silicon, on average, and 0.5 eV too high on germanium. Barriers for holes were 0.7 eV too high on average, and Al₂O₃'s and HfO₂'s on silicon 0.9 to 2.3 eV too high. Nine of the alloy channels weren't compared, SiGe among them. The channel's gap, which the barrier for electrons subtracts, is unchecked, as are the density, the permittivity and the bonds.", "properties": {}}, "caveats": ["By our own rule, a cell is partly crystallised if its cations' strongest Bragg peak is over half a perfect crystal's. Glassy ones have 0.15 to 0.4 of it, and some lie between.", "The hybrid's gaps of these glasses can miss those of real films by about 2 eV either way. Silica's is 9.9 eV against a measured 8.9 (Afanas'ev and Stesmans, 2000)."], "quench_ps": 13.8, "partly_crystallised": false, "density_g_cm3": 2.211, "optical_permittivity_zz": 2.155, "gap_ev": {"r2scan": 5.539, "hse06": 6.639, "dielectric_dependent_pbe0": 9.616, "dielectric_dependent_pbe0_with_vibrations": 9.217}, "cations": {"Be": {"anions_around": 3.111, "median_bond_angstrom": 1.531}, "Si": {"anions_around": 4.0, "median_bond_angstrom": 1.62}}, "largest_force_left_ev_angstrom": 0.023, "structure_from_learned_potential": {"lattice_angstrom": [[12.178, 0.0, 0.0], [0.0, 12.178, 0.0], [0.0, 0.0, 12.178]], "sites_fractional": [["O", 0.1938, 0.9825, 0.3782], ["Si", 0.9771, 0.3753, 0.9729], ["O", 0.1384, 0.4239, 0.24], ["Si", 0.5844, 0.9206, 0.7278], ["O", 0.1267, 0.3509, 0.6651], ["O", 0.0576, 0.9804, 0.5439], ["O", 0.3738, 0.5455, 0.7606], ["O", 0.7995, 0.7659, 0.3449], ["Be", 0.8447, 0.4718, 0.5149], ["Si", 0.8128, 0.9979, 0.6235], ["O", 0.2655, 0.5525, 0.3551], ["O", 0.6311, 0.2512, 0.6031], ["O", 0.9353, 0.3526, 0.2329], ["O", 0.708, 0.6713, 0.6487], ["O", 0.6218, 0.8108, 0.7888], ["O", 0.1077, 0.6837, 0.0642], ["Si", 0.8878, 0.842, 0.2796], ["O", 0.852, 0.3939, 0.9492], ["Be", 0.1878, 0.9597, 0.0377], ["Si", 0.3032, 0.4998, 0.8645], ["Be", 0.8982, 0.5659, 0.3653], ["Si", 0.491, 0.0782, 0.9156], ["Si", 0.5019, 0.7229, 0.1939], ["Si", 0.1226, 0.6767, 0.9315], ["Si", 0.3902, 0.5991, 0.046], ["Be", 0.4759, 0.1465, 0.1413], ["O", 0.5811, 0.1421, 0.2047], ["Si", 0.0983, 0.7753, 0.1598], ["O", 0.0362, 0.7624, 0.5179], ["Si", 0.6604, 0.3657, 0.6653], ["O", 0.3809, 0.1411, 0.8851], ["O", 0.4067, 0.935, 0.4288], ["O", 0.932, 0.6898, 0.688], ["O", 0.1868, 0.7345, 0.2536], ["Si", 0.5502, 0.1931, 0.5139], ["O", 0.9995, 0.6593, 0.8858], ["O", 0.017, 0.2467, 0.0054], ["O", 0.7819, 0.1105, 0.3046], ["O", 0.5061, 0.6194, 0.1113], ["Si", 0.5001, 0.5342, 0.7264], ["O", 0.8144, 0.4678, 0.3789], ["O", 0.3996, 0.7106, 0.2797], ["O", 0.3727, 0.2115, 0.1594], ["O", 0.3673, 0.7056, 0.9739], ["Si", 0.9105, 0.7226, 0.8139], ["Si", 0.67, 0.7538, 0.374], ["Si", 0.8739, 0.1401, 0.4136], ["Si", 0.523, 0.9365, 0.4964], ["O", 0.0465, 0.3927, 0.8591], ["Si", 0.0692, 0.1454, 0.9415], ["O", 0.7868, 0.6857, 0.8475], ["O", 0.2635, 0.3767, 0.8332], ["O", 0.9221, 0.8544, 0.8321], ["O", 0.1364, 0.4076, 0.4592], ["O", 0.4241, 0.2182, 0.536], ["O", 0.8888, 0.0387, 0.7229], ["O", 0.8535, 0.2682, 0.4134], ["O", 0.1817, 0.788, 0.8914], ["O", 0.825, 0.0846, 0.5212], ["Si", 0.1444, 0.3347, 0.7942], ["O", 0.1802, 0.0822, 0.9891], ["Si", 0.6463, 0.5913, 0.5631], ["Si", 0.2841, 0.6437, 0.2591], ["Si", 0.4029, 0.9324, 0.104], ["O", 0.1682, 0.1799, 0.2404], ["O", 0.6032, 0.2354, 0.3981], ["O", 0.7051, 0.4666, 0.5714], ["O", 0.9751, 0.7733, 0.2121], ["Be", 0.2915, 0.797, 0.9474], ["O", 0.898, 0.5997, 0.4915], ["O", 0.6054, 0.1405, 0.9387], ["O", 0.6555, 0.6416, 0.4426], ["O", 0.8038, 0.2014, 0.8872], ["O", 0.3867, 0.4912, 0.9686], ["O", 0.0205, 0.4575, 0.0682], ["Si", 0.6752, 0.6903, 0.7773], ["O", 0.1994, 0.1525, 0.5117], ["O", 0.468, 0.0394, 0.0505], ["O", 0.5195, 0.5832, 0.6021], ["Si", 0.3226, 0.9963, 0.3462], ["Si", 0.8312, 0.3549, 0.3134], ["O", 0.2979, 0.3308, 0.3368], ["O", 0.5822, 0.601, 0.8097], ["Be", 0.0528, 0.1429, 0.2522], ["O", 0.8634, 0.8847, 0.5743], ["O", 0.3079, 0.9088, 0.0142], ["O", 0.6155, 0.7347, 0.2566], ["O", 0.6909, 0.9817, 0.673], ["O", 0.3475, 0.9684, 0.2192], ["Si", 0.8927, 0.9824, 0.8437], ["Be", 0.2612, 0.144, 0.904], ["O", 0.1956, 0.5709, 0.8932], ["Si", 0.0671, 0.4285, 0.5726], ["Be", 0.3182, 0.1858, 0.4824], ["Si", 0.6601, 0.2029, 0.2852], ["Si", 0.7372, 0.1148, 0.9534], ["O", 0.9488, 0.9094, 0.3779], ["O", 0.9616, 0.0988, 0.1833], ["O", 0.8241, 0.9279, 0.1998], ["Si", 0.8391, 0.0581, 0.1812], ["Si", 0.9779, 0.8797, 0.5052], ["O", 0.119, 0.898, 0.1167], ["O", 0.5692, 0.0603, 0.5017], ["Si", 0.9892, 0.6511, 0.5763], ["O", 0.4888, 0.8367, 0.1244], ["O", 0.0836, 0.5606, 0.5991], ["O", 0.7536, 0.3609, 0.7519], ["O", 0.3447, 0.1303, 0.3568], ["O", 0.7649, 0.1065, 0.0854], ["Be", 0.798, 0.3236, 0.8611], ["Si", 0.209, 0.4313, 0.3514], ["O", 0.0097, 0.1215, 0.3898], ["O", 0.5439, 0.4093, 0.7156], ["O", 0.1507, 0.2018, 0.8397], ["Si", 0.2914, 0.2196, 0.261], ["O", 0.7256, 0.3105, 0.2445], ["O", 0.5045, 0.8959, 0.6225], ["Si", 0.1211, 0.0624, 0.4607], ["Si", 0.0162, 0.4565, 0.2005], ["O", 0.5165, 0.9875, 0.8215], ["O", 0.9893, 0.0475, 0.9082], ["O", 0.6139, 0.8582, 0.4363], ["O", 0.7754, 0.9933, 0.907], ["O", 0.939, 0.4045, 0.5636], ["O", 0.2993, 0.5807, 0.1431], ["O", 0.974, 0.5605, 0.2687]]}, "structure_after_r2scan": {"lattice_angstrom": [[11.934, 0.218, 0.139], [0.218, 12.308, 0.036], [0.139, 0.036, 12.217]], "sites_fractional": [["O", 0.1924, 0.9852, 0.3708], ["Si", 0.9695, 0.3751, 0.9735], ["O", 0.1394, 0.432, 0.2395], ["Si", 0.5797, 0.9234, 0.7268], ["O", 0.1332, 0.3501, 0.6673], ["O", 0.0595, 0.9724, 0.5417], ["O", 0.3684, 0.5469, 0.7628], ["O", 0.8022, 0.7653, 0.3492], ["Be", 0.8461, 0.4691, 0.5171], ["Si", 0.8124, 0.9976, 0.6242], ["O", 0.269, 0.5514, 0.3549], ["O", 0.627, 0.2536, 0.5988], ["O", 0.9399, 0.3503, 0.2431], ["O", 0.707, 0.6694, 0.647], ["O", 0.6106, 0.8097, 0.7837], ["O", 0.1093, 0.6837, 0.0666], ["Si", 0.8875, 0.8431, 0.283], ["O", 0.8428, 0.3956, 0.9458], ["Be", 0.1898, 0.9606, 0.039], ["Si", 0.3039, 0.4968, 0.8689], ["Be", 0.8909, 0.5665, 0.367], ["Si", 0.4933, 0.0818, 0.9181], ["Si", 0.5095, 0.7184, 0.1899], ["Si", 0.1228, 0.6787, 0.9345], ["Si", 0.3985, 0.596, 0.0449], ["Be", 0.4797, 0.1438, 0.1377], ["O", 0.5837, 0.1473, 0.2028], ["Si", 0.101, 0.7755, 0.1601], ["O", 0.0368, 0.7554, 0.5138], ["Si", 0.6596, 0.3636, 0.6627], ["O", 0.3814, 0.1486, 0.8925], ["O", 0.4068, 0.9416, 0.428], ["O", 0.9344, 0.6885, 0.6889], ["O", 0.1896, 0.7336, 0.2533], ["Si", 0.5463, 0.1947, 0.5126], ["O", 0.9977, 0.6649, 0.8903], ["O", 0.0081, 0.2453, 0.0047], ["O", 0.7809, 0.1154, 0.3056], ["O", 0.5166, 0.6158, 0.1074], ["Si", 0.4978, 0.5362, 0.7275], ["O", 0.8108, 0.4677, 0.3837], ["O", 0.4055, 0.7058, 0.2774], ["O", 0.3715, 0.2073, 0.152], ["O", 0.3715, 0.7024, 0.9748], ["Si", 0.9094, 0.7253, 0.8132], ["Si", 0.6695, 0.753, 0.3742], ["Si", 0.8682, 0.1412, 0.4158], ["Si", 0.523, 0.9428, 0.4957], ["O", 0.0442, 0.3932, 0.8612], ["Si", 0.0653, 0.145, 0.9407], ["O", 0.7827, 0.6905, 0.8457], ["O", 0.2657, 0.3758, 0.8378], ["O", 0.9218, 0.8556, 0.8263], ["O", 0.1447, 0.4034, 0.4585], ["O", 0.4161, 0.2156, 0.5372], ["O", 0.8894, 0.0394, 0.7201], ["O", 0.8435, 0.2682, 0.4193], ["O", 0.1835, 0.7865, 0.8931], ["O", 0.8201, 0.0826, 0.5214], ["Si", 0.147, 0.3353, 0.7966], ["O", 0.1781, 0.0822, 0.9916], ["Si", 0.6453, 0.5916, 0.5633], ["Si", 0.2895, 0.6413, 0.2591], ["Si", 0.4082, 0.9297, 0.1005], ["O", 0.165, 0.1893, 0.2416], ["O", 0.5943, 0.2403, 0.3957], ["O", 0.7054, 0.4663, 0.5728], ["O", 0.9752, 0.7736, 0.2121], ["Be", 0.2949, 0.7955, 0.9476], ["O", 0.8959, 0.5967, 0.4942], ["O", 0.6053, 0.1456, 0.9424], ["O", 0.6536, 0.6424, 0.4431], ["O", 0.8073, 0.202, 0.8886], ["O", 0.3936, 0.4893, 0.9676], ["O", 0.0116, 0.4522, 0.0701], ["Si", 0.6708, 0.6909, 0.7749], ["O", 0.1946, 0.1453, 0.5132], ["O", 0.4746, 0.0352, 0.0502], ["O", 0.5159, 0.5858, 0.604], ["Si", 0.324, 0.9998, 0.3417], ["Si", 0.8282, 0.3554, 0.3189], ["O", 0.3051, 0.333, 0.3267], ["O", 0.5797, 0.6013, 0.8087], ["Be", 0.0519, 0.1457, 0.2543], ["O", 0.8638, 0.8834, 0.5763], ["O", 0.3129, 0.9081, 0.0115], ["O", 0.6216, 0.7327, 0.2554], ["O", 0.689, 0.9822, 0.6758], ["O", 0.3522, 0.9685, 0.2162], ["Si", 0.8947, 0.9835, 0.8405], ["Be", 0.2599, 0.1462, 0.909], ["O", 0.1936, 0.5685, 0.9001], ["Si", 0.0725, 0.4247, 0.572], ["Be", 0.313, 0.1808, 0.4818], ["Si", 0.6576, 0.2088, 0.284], ["Si", 0.7397, 0.1177, 0.9559], ["O", 0.9499, 0.9076, 0.3785], ["O", 0.9662, 0.0955, 0.1849], ["O", 0.8216, 0.9317, 0.2064], ["Si", 0.8413, 0.0589, 0.1837], ["Si", 0.9799, 0.875, 0.504], ["O", 0.1213, 0.8962, 0.1163], ["O", 0.5726, 0.0631, 0.4976], ["Si", 0.9887, 0.6474, 0.575], ["O", 0.4946, 0.8312, 0.1198], ["O", 0.0852, 0.555, 0.5973], ["O", 0.7551, 0.3517, 0.7464], ["O", 0.3434, 0.132, 0.3531], ["O", 0.7701, 0.1081, 0.0859], ["Be", 0.7956, 0.3221, 0.8592], ["Si", 0.2133, 0.4328, 0.3479], ["O", 0.0061, 0.1201, 0.3911], ["O", 0.5423, 0.4113, 0.7174], ["O", 0.1516, 0.2031, 0.8423], ["Si", 0.2915, 0.222, 0.2566], ["O", 0.7247, 0.3151, 0.2464], ["O", 0.4995, 0.9068, 0.6222], ["Si", 0.1181, 0.0587, 0.4603], ["Si", 0.0125, 0.4562, 0.202], ["O", 0.517, 0.9929, 0.8237], ["O", 0.9926, 0.0461, 0.9028], ["O", 0.6132, 0.8587, 0.4358], ["O", 0.7764, 0.9967, 0.9082], ["O", 0.9432, 0.4001, 0.5624], ["O", 0.3075, 0.5776, 0.1443], ["O", 0.9628, 0.5609, 0.2653]]}, "run_times": ["r²SCAN and HSE06 on the channel's crystal in our DFT code (8 atoms): 26 s on 16 vCPUs (Intel Xeon).", "melt, quench and vibrations of the glass with PET-MAD, 6 runs (126 atoms): 2,245 to 2,468 s each on 4 vCPUs (AMD EPYC).", "r²SCAN relaxation of the glass in our DFT code, 6 runs (126 atoms): 110 to 371 s each on 16 vCPUs (AMD EPYC).", "levels of the glass in our DFT code, once with HSE06 and twice with dielectric-dependent PBE0, 6 runs (126 atoms): 200 to 376 s each on 16 vCPUs (AMD EPYC, Intel Xeon).", "melt and quench of the insulator on the channel with PET-MAD, 10 runs (230 atoms): 702 to 1,488 s each on 16 vCPUs (AMD EPYC, Intel Xeon).", "r²SCAN relaxation of the stack in our DFT code, 10 runs (230 atoms): 87 to 315 s each on 16 vCPUs (AMD EPYC, Intel Xeon)."]}